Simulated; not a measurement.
{"subject": "Diffusion of one Al adatom on bare InAs(110)", "series": ["Adatoms on bare InAs(110), in which the adatom changes", "Al adatoms on bare faces of compounds and semiconductors, in which the substrate changes"], "substrate": "The cell has In₃₀As₃₀ and one adatom, in 12.90 × 12.16 Å at 90°, and is 24.6 Å high. The slab was cut from the bulk crystal, with 5 atomic layers and a bare, relaxed back. The lowest 2 are held. Its lattice constants are r²SCAN+rVV10's. The clean slab was relaxed in each semilocal method, also from one random shake, which found nothing lower by over 0.02 eV.", "method": {"r²SCAN+rVV10": "Plane-wave PAW in the DFT code, with a cutoff of 450 eV (the middle of a smooth one), 2 × 2 k-points shifted off Γ, Gaussian smearing of 0.01 eV extrapolated to zero, and a dipole correction. Spin is collinear, with a free moment. Each site and saddle is converged to 0.03 eV/Å on DFT's own forces, and each saddle's DFT curvature along its path is negative or nearly zero, unless a doubt says otherwise. Forces had an SCF tolerance of 1e-6 eV an atom, which is looser than the default. Each energy had the default, and the program's search for lower electronic states.", "rev-vdW-DF2": "Converged in the same way in the same cell, with a cutoff of 420 eV. Its points began at r²SCAN+rVV10's, and it had no search of its own for other sites or paths.", "PBEsol": "Converged in the same way in the same cell, with a cutoff of 420 eV. Its points began at r²SCAN+rVV10's, and it had no search of its own for other sites or paths.", "HSE06+D3(BJ)": "Single points on r²SCAN+rVV10's structures, at 420 eV, with the search for lower electronic states. D3 has its published weights, under which its coefficients can jump along a path, so the barriers are HSE06's without it. Only each route's highest saddle was repeated.", "search": "The learned potential PET-MAD-S v1.6.0 and then PET-OMAD-S v1.0.0, corrected to this case's 65 r²SCAN+rVV10 points, proposed the structures. From 16 unlike places it found 4 sites and traced 5 paths between sites. Exchange with the surface's atoms isn't covered. Every energy here is DFT's, but which sites a saddle joins, and the stability of each point in other directions, rest on that corrected potential. Further rounds let routes stop at minima beneath the surface that lie above the lowest site, but DFT converged no lower route, so the sites and routes are the earlier rounds'.", "left_out": "The energies have no zero-point or thermal part, and no spin–orbit coupling. The cell is neutral, and the surface has no defects but those named."}, "known_errors": ["Against 87 measured barriers on flat faces, mostly of metals, r²SCAN+rVV10's median error is 26% (0.08 eV), more often too high than too low, which misses our mark of 20%. Between cases that share an adatom or a substrate and differ by over 0.1 eV, it has the right order in 169 of 186 pairs, with a mean error of 47% of the mean difference. The measurements have errors too, and those of different laboratories sometimes differ severalfold. Only 9 of them aren't on metals (Ge(001), Si(001), TiO2(110), graphene), and there the median error is 31% (0.09 eV), or 26% in PBEsol.", "Against 26 measured adsorption energies of metal atoms, nearly all on metals, r²SCAN+rVV10's median error is 26% (0.53 eV; always guessing the measured median gives 15%), and it binds too strongly in 21. That misses our mark of 10%.", "A harder search from other starts, begun on another potential, was made for 19 random cases of this sort (4 slower ones, on the less symmetric faces above all, had not ended, and may do worse). It changed 1 of 18 barriers by over 0.03 eV (+0.12 eV), and 3 more had a value in only one of the searches. Rearranged structures are only met by chance, and it met one over 0.1 eV below the usual search's lowest in 4 of those cases. In one its lowest site was 0.1 eV (3%) lower.", "Thicker or wider slabs of this sort weren't tried with an adatom."], "meanings": "An adsorption energy is from the clean slab and the free atom, and is negative where the atom binds. A barrier for hopping is the highest saddle on the lowest route that was found from the adatom's lowest site to a copy of it, less that site's energy. A structure counts as rearranged, and not as a site, if an atom of the slab has left its place, or if the adatom lies over 2 Å below where it would touch the slab from above (by covalent radii).", "doubts": ["Some of these results are doubtful; see the notes after them."], "energies_eV": {"barrier for hopping, in the easiest direction": {"r²SCAN+rVV10": 0.355, "rev-vdW-DF2": 0.361, "PBEsol": 0.534, "HSE06": 0.342}, "barrier for hopping, in any other direction": {"r²SCAN+rVV10": 0.681, "rev-vdW-DF2": 0.684, "PBEsol": 0.886, "HSE06": 0.601}, "adsorption energy": {"r²SCAN+rVV10": -2.358, "rev-vdW-DF2": -2.271, "PBEsol": -2.627, "HSE06+D3(BJ)": -2.357}, "adsorption energy in the rearranged structure": {"r²SCAN+rVV10": -3.224}}, "agreement_between_methods": ["The barrier for hopping spans 0.192 eV among these 4 methods, or 48% of their mean size.", "The adsorption energy spans 0.356 eV among these 4 methods, or 15% of their mean size.", "They agree on the sign of each energy that more than one of them gives."], "rates_per_second": {"about": "At 25, 100, 250 and 400 °C, for crossing one copy of that saddle from the site that its barrier counts from, by transition-state theory with no tunnelling or recrossing. Every method takes r²SCAN+rVV10's prefactors, which treat the adatom alone, on a held slab, as a quantum harmonic oscillator. The prefactors haven't been checked against measurements, and an error of 0.1 eV in a barrier changes a rate 49-fold at 25 °C and 5.6-fold at 400 °C.", "hopping, in the easiest direction": {"prefactor": "5.6e12, 5.5e12, 5.4e12, 5.4e12 (from vibrations of 3.4, 5.1 and 7.7 THz at the site, and 4.2 and 5.9 THz across the saddle)", "r²SCAN+rVV10": "5.6e6, 8.8e7, 2.1e9, 1.2e10", "rev-vdW-DF2": "4.4e6, 7.3e7, 1.8e9, 1.1e10", "PBEsol": "5.3e3, 3.4e5, 3.9e7, 5.4e8", "HSE06": "9.2e6, 1.3e8, 2.7e9, 1.5e10", "fastest_over_slowest": "1.8e3, 3.9e2, 71, 27"}, "hopping, in any other direction": {"prefactor": "6.2e12, 6.1e12, 6.0e12, 6.0e12 (from vibrations of 3.4, 5.1 and 7.7 THz at the site, and 3.6 and 6.2 THz across the saddle)", "r²SCAN+rVV10": "1.9e1, 3.9e3, 1.7e6, 4.8e7", "rev-vdW-DF2": "1.7e1, 3.5e3, 1.6e6, 4.5e7", "PBEsol": "6.6e-3, 6.6e0, 1.8e4, 1.4e6", "HSE06": "4.3e2, 4.7e4, 9.8e6, 1.9e8", "fastest_over_slowest": "6.6e4, 7.1e3, 5.6e2, 1.4e2"}}, "routes_in_r²SCAN+rVV10": {"barrier for hopping, in the easiest direction": "The route runs along the [1-10] chains. On the corrected potential the route has 2 moves, of 2.3 and 2.3 Å, and advances by (4.3, 0.0) Å.", "barrier for hopping, in any other direction": "The route runs across the [1-10] chains. On the corrected potential the route has 4 moves, of 2.3, 1.0, 3.5 and 2.3 Å, and advances by (0.0, 6.1) Å."}, "sites_and_saddles_in_r²SCAN+rVV10": {"lowest site": {"nearest_neighbours_A": "2 As at 2.65, 1 In at 2.73, 1 As at 2.98", "height_over_the_clean_slab's_outermost_atom_A": 0.31, "most_displaced_atom_of_the_slab": "In, by 0.64 Å", "adatom's_Bader_charge_e": 1.02, "adatom's_Hirshfeld_moment_muB": 0.13, "cell's_moment_muB": 1.0, "highest_filled_and_lowest_empty_level_at_the_sampled_k_points_from_the_vacuum_eV": {"r²SCAN+rVV10": [-4.17, -3.86], "HSE06+D3(BJ)": [-4.13, -3.71]}, "atoms_around_the_adatom_A": "Al 0.00 0.00 0.00; As 2.00 -1.70 -0.38; As -2.00 -1.70 -0.38; In -0.01 2.69 -0.48; As 0.00 1.12 -2.76; In 0.00 -3.18 -1.14; In -2.11 -0.45 -2.78; In 2.11 -0.45 -2.78"}, "saddle of the hop in the easiest direction": {"energy_over_the_lowest_site_eV": 0.355, "nearest_neighbours_A": "1 As at 2.62, 1 In at 2.87", "height_over_the_clean_slab's_outermost_atom_A": 1.15, "most_displaced_atom_of_the_slab": "In, by 0.65 Å", "adatom's_Bader_charge_e": 0.61, "adatom's_Hirshfeld_moment_muB": 0.46, "cell's_moment_muB": 1.0, "highest_filled_and_lowest_empty_level_at_the_sampled_k_points_from_the_vacuum_eV": {"r²SCAN+rVV10": [-4.42, -3.75], "HSE06+D3(BJ)": [-4.47, -3.58]}, "adatom's_rough_share_of_the_motion_along_the_path": 0.95, "atoms_around_the_adatom_A": "Al 0.00 0.00 0.00; As -0.81 -2.11 -1.33; In 1.16 2.21 -1.43; In -0.85 -0.76 -3.67; As 1.28 0.76 -3.65; As -0.91 3.89 -1.11; As 3.44 -2.05 -1.16; In 1.40 -3.43 -1.93"}, "saddle of the hop in another direction": {"energy_over_the_lowest_site_eV": 0.681, "nearest_neighbours_A": "1 As at 2.58, 1 In at 2.80", "height_over_the_clean_slab's_outermost_atom_A": 2.0, "most_displaced_atom_of_the_slab": "In, by 0.58 Å", "adatom's_Bader_charge_e": 0.64, "adatom's_Hirshfeld_moment_muB": 0.25, "cell's_moment_muB": 1.0, "highest_filled_and_lowest_empty_level_at_the_sampled_k_points_from_the_vacuum_eV": {"r²SCAN+rVV10": [-4.43, -3.76], "HSE06+D3(BJ)": [-4.48, -3.57]}, "adatom's_rough_share_of_the_motion_along_the_path": 0.94, "atoms_around_the_adatom_A": "Al 0.00 0.00 0.00; As -1.30 0.53 -2.16; In 0.94 -1.12 -2.39; As 2.94 0.60 -1.98; In -3.55 -0.69 -2.70; In -1.30 1.96 -4.39"}, "other site 1": {"energy_over_the_lowest_site_eV": 0.151, "nearest_neighbours_A": "1 As at 2.60, 2 In at 3.02, 1 In at 3.32", "height_over_the_clean_slab's_outermost_atom_A": 0.51, "most_displaced_atom_of_the_slab": "In, by 0.43 Å", "adatom's_Bader_charge_e": 0.61, "adatom's_Hirshfeld_moment_muB": 0.24, "cell's_moment_muB": 1.0, "highest_filled_and_lowest_empty_level_at_the_sampled_k_points_from_the_vacuum_eV": {"r²SCAN+rVV10": [-4.75, -4.16]}, "atoms_around_the_adatom_A": "Al 0.00 0.00 0.00; As 0.00 -2.51 -0.70; In 2.03 2.04 -0.90; In -2.03 2.04 -0.90; In 0.00 -1.20 -3.09; As 2.13 0.34 -2.96; As -2.14 0.34 -2.96; As 0.00 3.67 -0.50"}, "rearranged structure": {"energy_over_the_lowest_site_eV": -0.867, "nearest_neighbours_A": "1 As at 2.47, 2 As at 2.49, 1 In at 2.94", "height_over_the_clean_slab's_outermost_atom_A": -0.52, "most_displaced_atom_of_the_slab": "In, by 3.30 Å, with its neighbours 1 Al at 2.94, 2 As at 3.07, 1 As at 3.56, 1 In at 3.79 Å", "adatom's_Bader_charge_e": 1.68, "adatom's_Hirshfeld_moment_muB": 0.21, "cell's_moment_muB": 1.0, "highest_filled_and_lowest_empty_level_at_the_sampled_k_points_from_the_vacuum_eV": {"r²SCAN+rVV10": [-4.19, -3.63]}, "atoms_around_the_adatom_A": "Al 0.00 0.00 0.00; As 0.00 -1.58 -1.90; As 1.99 1.40 0.49; As -1.99 1.40 0.49; In 0.00 -2.51 1.53; In 2.12 2.78 -1.76; In -2.12 2.78 -1.76; In 0.00 -0.10 -4.07"}}, "clean_surface": {"band_edges_on_a_Γ_centred_2x2_mesh_from_the_vacuum_eV": {"r²SCAN+rVV10": [-5.1, -4.14], "HSE06+D3(BJ)": [-5.23, -3.97]}, "the_same_at_the_k_points_of_the_adatom's_runs,_which_can_miss_the_edges": {"r²SCAN+rVV10": [-5.4, -3.71], "HSE06+D3(BJ)": [-5.54, -3.54]}}, "free_atom": {"moment_muB": {"r²SCAN+rVV10": 1.0, "rev-vdW-DF2": 1.0, "PBEsol": 1.0, "HSE06+D3(BJ)": 1.0}}, "notes_on_the_results": {"doubts": ["r²SCAN+rVV10 converged on a lower minimum than the one given, which the search's last paths don't include, so it may have missed a lower site.", "The search met a structure in which the atom has gone beneath the surface, or displaced or reacted with its atoms, and which is 0.87 eV lower in r²SCAN+rVV10. So any barriers are those of a metastable adatom, and the barrier to that structure, which wasn't calculated, may be lower.", "For the lowest site, the program warned in HSE06+D3(BJ) that the gap may close between the k-points."]}, "run_times": ["r²SCAN+rVV10 relaxation of a clean slab (60 atoms): 108 s on 16 vCPUs (AMD EPYC).", "search for sites and paths on the learned potential PET-MAD-S v1.6.0 (61 atoms): 155 s on 8 vCPUs (AMD EPYC).", "r²SCAN+rVV10 single points that steer the search in the DFT code, 18 runs (61 atoms): 53 to 708 s each on 16 vCPUs (AMD EPYC, AMD EPYC 9755, Intel Xeon).", "search for sites and paths on the learned potential PET-OMAD-S v1.0.0, corrected to the DFT points so far, 6 runs (61 atoms): 137 to 868 s each on 8 vCPUs (AMD EPYC, Intel Xeon).", "r²SCAN+rVV10 points that settle a minimum, and its search for lower states, in the DFT code, 3 runs (61 atoms): 819 to 900 s each on 16 vCPUs (Intel Xeon).", "r²SCAN+rVV10 points that settle a saddle, and its search for lower states, in the DFT code, 3 runs (61 atoms): 457 to 651 s each on 16 vCPUs (AMD EPYC, Intel Xeon).", "r²SCAN+rVV10 single point of a clean slab, with the search for lower states, in the DFT code (60 atoms): 151 s on 16 vCPUs (AMD EPYC).", "r²SCAN+rVV10 states of a free atom in the DFT code (1 atoms): 222 s on 8 vCPUs (AMD EPYC).", "r²SCAN+rVV10 single point of a clean slab, for its band edges, in the DFT code (60 atoms): 16 s on one H200.", "r²SCAN+rVV10 single points for the adatom's vibrations in the DFT code, 3 runs (61 atoms): 342 to 729 s each on 16 vCPUs (Intel Xeon).", "rev-vdW-DF2 relaxation of a clean slab, 2 runs (60 atoms): 60 to 90 s each on 16 vCPUs (AMD EPYC).", "rev-vdW-DF2 single point of a clean slab, with the search for lower states, in the DFT code (60 atoms): 99 s on 16 vCPUs (AMD EPYC).", "rev-vdW-DF2 states of a free atom in the DFT code (1 atoms): 147 s on 8 vCPUs (AMD EPYC).", "rev-vdW-DF2 points that settle a minimum, and its search for lower states, in the DFT code, 2 runs (61 atoms): 262 to 352 s each on 16 vCPUs (AMD EPYC).", "rev-vdW-DF2 points that settle a saddle, and its search for lower states, in the DFT code, 3 runs (61 atoms): 328 to 646 s each on 16 vCPUs (AMD EPYC, Intel Xeon).", "PBEsol relaxation of a clean slab, 2 runs (60 atoms): 11 to 75 s each on 16 vCPUs (AMD EPYC).", "PBEsol single point of a clean slab, with the search for lower states, in the DFT code (60 atoms): 97 s on 16 vCPUs (AMD EPYC).", "PBEsol states of a free atom in the DFT code (1 atoms): 65 s on 8 vCPUs (AMD EPYC).", "PBEsol points that settle a minimum, and its search for lower states, in the DFT code, 2 runs (61 atoms): 204 to 316 s each on 16 vCPUs (AMD EPYC).", "PBEsol points that settle a saddle, and its search for lower states, in the DFT code, 3 runs (61 atoms): 246 to 916 s each on 16 vCPUs (AMD EPYC, Intel Xeon).", "HSE06+D3(BJ) single point of a clean slab, with the search for lower states, in the DFT code (60 atoms): 39 s on one H200.", "HSE06+D3(BJ) states of a free atom in the DFT code (1 atoms): 56 s on 8 vCPUs (AMD EPYC).", "HSE06+D3(BJ) single point of a clean slab, for its band edges, in the DFT code (60 atoms): 11 s on one H200.", "HSE06+D3(BJ) single points, with the search for lower states, in the DFT code (61 atoms): 148 s on one H100."]}